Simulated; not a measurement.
{"formula": "Y3Zr7Ir4", "space_group": "C2/m", "property": "orbital make-up of the electronic states", "method": {"name": "r²SCAN, with Löwdin's projections of the states", "program": "our DFT code", "known_error": "In our tests on 61 crystals, our DFT code and VASP agreed within 0.05 eV on a centre and 1 point on a share nine times in ten, but another choice of orbitals often changes a share by 10 to 60% of itself, and typically moves a centre by 0.1 eV, or by 0.3 for an early metal's d and 0.7 for a metal's p."}, "notes": ["Our DFT code projects the states on free atoms' orbitals, made orthogonal by Löwdin's method, and our own script averages over energy, so counts and shares are approximate.", "A shell's centre is the mean energy of the middle 80% of its filled states, over all its element's atoms, and its marks are the means around their 10% and 90% points. Its count includes its share of the bonds, so a formally empty shell has one too.", "Energies are from the Fermi level, and states are counted down to −12 eV, or −17 for Y 4d and Zr 4d. A shell may have gaps between its marks, so its centre is a mean and needn't be a level. Weight in a distant band can pull a mark far out, and the centre too.", "Densities of states are of both spins, and are converged to about 5%, except beside narrow peaks and in dips. Those at the Fermi level are averaged over about 0.1 eV, so beside a steep edge they take in its tail.", "The rest of the states lies in shells that aren't named, such as most elements' outer s, or in no orbital, as between the atoms. Most metals' empty p shells aren't projected on, so their neighbours' counts and shares take in part of that weight.", "The d shell of Y is wide enough to take in part of the neighbours' states, so its weight in the filled states and at the Fermi level can be too high.", "These states are calculated without spin–orbit coupling, which would split Ir 5d."], "values": {"filled_shells": {"Y 4d": {"electrons_per_atom": 1.9, "centre_eV": -1.89, "lower_mark_eV": -4.1, "upper_mark_eV": -0.3}, "Zr 4d": {"electrons_per_atom": 3.1, "centre_eV": -1.98, "lower_mark_eV": -4.0, "upper_mark_eV": -0.3}, "Ir 5d": {"electrons_per_atom": 8.0, "centre_eV": -3.09, "lower_mark_eV": -3.8, "upper_mark_eV": -2.0}}, "states_at_the_fermi_level_per_eV_per_atom": 0.85, "mean_states_per_eV_per_atom_in_ranges_from_the_fermi_level": {"−1.5 to 0 eV": 0.85, "−0.3 to 0 eV": 0.85, "0 to 0.3 eV": 0.94, "0 to 1.5 eV": 0.93}, "shares_at_the_fermi_level_percent": {"Zr 4d": 51, "Y 4d": 22, "Ir 5d": 8, "the rest": 19}, "states_at_the_fermi_level_per_eV_per_atom_of_its_element": {"Y 4d": 0.87, "Zr 4d": 0.87, "Ir 5d": 0.23}}, "structure": {"cell": {"a": 16.79, "b": 4.499, "c": 10.198, "beta": 125.3}, "sites": [["Y", "2a", 0, 0, 0], ["Y", "4i", 0.3108, 0, 0.3094], ["Zr", "2c", 0, 0, 0.5], ["Zr", "4i", 0.1618, 0, 0.4213], ["Zr", "4i", 0.3085, 0, 0.9629], ["Zr", "4i", 0.4946, 0, 0.7094], ["Ir", "4i", 0.1123, 0, 0.8455], ["Ir", "4i", 0.3323, 0, 0.7149]], "relaxed_in": "r²SCAN", "starting_structure": "a calculated one from the Alexandria database"}, "ground_state": {"method": "r²SCAN", "program": "our DFT code", "energy_above_hull_meV_per_atom": 73, "magnetic_order": "none"}, "notes_on_the_results": {"notes": ["Within 1.5 eV of the Fermi level the density of states, per eV and atom and averaged over about 0.1 eV, is highest (1.09) at +1.05 eV. Within 1.5 eV of the Fermi level it is lowest (0.50) at −1.40 eV."]}, "run_times": {"this_property": ["Our DFT code, r²SCAN single point with density of states (14 atoms, 9×9×9 k-mesh, 16×16×16 k-mesh for the density of states): 2.8 min on 16 vCPUs (AMD EPYC)."]}}